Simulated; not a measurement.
{"formula": "K2PdO3", "space_group": "P6_3/mcm", "property": "refractive index and optical absorption", "method": {"name": "r²SCAN by independent particles, moved to HSE06's gap, without excitons, local fields, phonons or spin–orbit coupling", "program": "dft", "known_error": "In our tests on 54 crystals with direct gaps over 1.2 eV, it missed the refractive index measured below the gap by 3% on average, while Abbe numbers were about a quarter too high, and absorption near the edge was often only half the measured."}, "notes": ["If this gap lies between the filled and the empty d levels of Pd, excitations within that shell can absorb light far below it.", "The onsets share the error of HSE06's gap. We have no test on such crystals, and in our tests on nine compounds of Pd, Pt or Ir without moments, none an oxide, fluoride or chloride, HSE06 missed the measured gap by 0.3 eV on average, either way.", "The remaining notes are on the crystal's structure and ground state.", "In our tests on compounds of Rh, Ir, Pd, Pt or Au with oxygen or a halogen, the gap in r²SCAN was typically 30 to 50% narrower than HSE06's, which may itself be too wide."], "structure": {"cell": {"a": 5.974, "c": 5.663}, "sites": [["K", "4d", "1/3", "2/3", 0], ["Pd", "2b", 0, 0, 0], ["O", "6g", 0.2474, 0, 0.25]], "relaxed_in": "r²SCAN", "starting_structure": "a calculated one from the Alexandria database"}, "values": {"refractive_index_at_long_wavelengths": 2.16, "electronic_permittivity": 4.66, "refractive_index_at_589_nm": 2.26, "refractive_index_at_589_nm_by_polarisation": {"across c": 2.11, "along c": 2.54}, "birefringence_at_long_wavelengths": 0.371, "birefringence_at_589_nm": 0.425, "abbe_number": 15, "onset_of_direct_absorption_at_1_per_μm_eV": 3.73, "onset_above_band_gap_eV": 0.38, "onset_of_direct_absorption_at_10_per_μm_eV": 4.2, "direct_absorption_at_589_nm_per_μm": 0, "efficiency_of_an_ideal_solar_cell_0.5_μm_thick_by_direct_absorption_percent": 0.6}, "ground_state": {"method": "r²SCAN", "program": "dft", "energy_above_hull_meV_per_atom": 0, "magnetic_order": "none"}, "notes_on_the_results": {"notes": ["Every transition is moved up by 1.47 eV, which makes the least direct gap 3.46 eV, as in HSE06. The band gap in HSE06 is 3.36 eV, and without phonons nothing is absorbed between the two.", "The transition across r²SCAN's least direct gap, at M, is forbidden or nearly so: its Kane energy 2|p|²/m is under 0.01 eV. The first transition at that point whose mean Kane energy is 1 eV or more lies 1.42 eV higher.", "Some polarisation reaches 1 per μm at 3.65 eV, and at 3.82 eV all of them do, a spread of 0.17 eV. By axis, it is first reached at 3.65 eV across c and 3.82 eV along c.", "Up to 10 eV, the mean ε₂, smoothed by 0.1 eV, has peaks of 16 at 5.0 eV, 2.2 at 7.1 eV and 2.2 at 7.9 eV."]}, "run_times": {"this_property": ["HSE06 single point with band energies (12 atoms, 4×4×4 k-mesh, bands at 2 k-points): 21 s on 16 vCPUs (Intel Xeon).", "r²SCAN single point with independent-particle optics (12 atoms, 5×5×5 k-mesh, 102 bands, k·p interpolation between the k-points): 40 s on 4 vCPUs (Intel Xeon).", "r²SCAN single point with independent-particle optics (12 atoms, 5×5×5 k-mesh, 1 k-point for the optics, 28 empty bands): 5 s on 4 vCPUs (AMD EPYC).", "Together these used 8.6 vCPU-minutes."]}}